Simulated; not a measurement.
{"material": "amorphous SiO₂/largely crystalline HfO₂ with an oxide layer of 75% Rb and 25% Ti", "family": "dipole layers between amorphous silica and largely crystalline hafnia", "design": {"dopant": "Ti", "codopant": "Rb", "share": 75}, "added_cations_1e14_per_cm2": {"Rb": 5.44, "Ti": 1.81}, "method": "Learned potentials made this structure. NEP89 quenched the two films, and PET-MAD relaxed them, and then, with every mass set to 25 u, melted the middle of the stack at 5000 K, held it at 3200 K for 4.5 ps, cooled it to 1400 K in 9 ps and then to 100 K, and relaxed it. r²SCAN at 500 eV (PAW, Γ point, dipole correction) then relaxed it for up to 12 steps, towards 0.12 eV/Å. Atoms tagged 0 stayed where the potentials put them, and those tagged 2 moved as one body. The undoped stacks' and crystalline oxides' values were calculated beforehand in the DFT code, with the same PAW files. A threshold shift is the vacuum step of a blank, which is the same stack with a layer of HfO₂, less this stack's.", "check_against_measurements": "This method missed its check: for six elements, differences between mean shifts were 0.32 V off, where 0.25 was allowed and predicting no change gives 0.44. That supports a large change's direction, and not its size. The other quantities are unchecked. No measured shift was compared for Rb. Measured with Ti alone, in other stacks: about +0.25 V for 1 nm of its oxide (Maeng et al., Applied Physics Letters 96, 082905, 2010).", "limits": "There is no silicon channel, gate metal or fixed charge, and the layer was put at the interface by hand. The potentials have no explicit long-range electrostatics. PET-MAD's energies favour large dipoles more than r²SCAN's do, so it probably exaggerates differences between layers. The slab's free faces can set its gap. The melt's height is fixed by an assumed volume for each oxide, which the added thickness mostly repeats.", "note": "This is one small glass. Its step scatters from glass to glass by 0.6 to 1.2 V, depending on the layer, so only the mean of many is a prediction. A state's shares are as the DFT code divides it among the atoms, and another division would give other shares.", "zero_of_the_shifts": "The blank only adds HfO₂ to HfO₂, which should shift nothing, yet its vacuum step lies 0.26 ± 0.05 V from that of the stack with no layer, for an unknown cause. So the zero of these shifts is unsure by about that much, and those from the blank were mostly more negative than the measured ones.", "threshold_shift_of_all_cells_V": {"mean": -1.564, "standard_error": 0.106, "cells": 126, "mean_from_the_stack_with_no_layer": -1.302}, "r2SCAN": {"vacuum_step_hafnia_less_silica_eV": -0.43, "slab_gap_eV": 3.624, "highest_filled_state_shares": {"Si": 0.04, "O": 0.94, "Hf": 0.0, "Rb": 0.01, "Ti": 0.01}, "lowest_empty_state_shares": {"Si": 0.08, "O": 0.55, "Hf": 0.16, "Rb": 0.18, "Ti": 0.02}, "threshold_shift_V": -1.197, "largest_force_left_eV_per_angstrom": 0.098, "dopants": {"Rb": {"effective_coordination_number": 5.21, "oxygen_bond_angstrom": 2.94, "share_of_its_oxygens_on_Si": 0.48, "share_of_its_oxygens_on_Hf": 0.44}, "Ti": {"effective_coordination_number": 3.79, "oxygen_bond_angstrom": 1.827, "share_of_its_oxygens_on_Si": 0.25, "share_of_its_oxygens_on_Hf": 0.5}}, "Si_O_Si_bridges": 46, "oxygens_on_one_Si": 4, "O_O_bonds": 0}, "structure_from_the_learned_potentials": {"cell_angstrom": [10.5, 10.5, 29.0], "elements": "Si Si O O Si O O Si O Si Si Si O O O O Si Si O O O O Si O O O O O Si O Si O O O O O Si O Si O Si O O O O O O O O O Si O Si Si Si Si O Si O O O O O Si Si O O O O O O Si O O O O O O Hf O O O O O Hf O O Hf O Hf O O Hf O O O Hf Hf O Hf Hf O O Hf O O O O Hf Hf O Hf Hf Hf O O O O Hf O O O O O O O Hf O Hf Hf O O Hf O O O O Hf Hf Hf O Hf O O Rb Rb O O O O O Ti Ti O Rb O Rb Rb Rb", "tags": "100111101110010111010010101001011010100111000111111010001110000100111010112212212112222221111121121222211212222121211112221111112122212121211122111111111111111", "positions_angstrom": [[7.158, 4.689, 12.762], [10.06, 7.42, 6.128], [2.42, 7.739, 7.267], [3.72, 8.163, 9.59], [0.57, 10.383, 13.472], [0.616, 3.491, 9.249], [8.849, 5.831, 9.495], [6.4, 3.985, 6.675], [5.654, 10.298, 10.542], [2.438, 1.529, 11.753], [8.248, 2.563, 11.252], [7.18, 6.887, 5.822], [9.618, 8.591, 7.18], [4.021, 1.332, 11.944], [2.889, 2.609, 8.191], [0.656, 9.279, 9.49], [0.563, 3.551, 10.855], [7.509, 4.952, 9.301], [6.654, 5.325, 5.732], [0.22, 5.085, 11.299], [2.307, 5.9, 5.471], [6.117, 7.909, 5.091], [5.01, 5.334, 10.747], [0.992, 3.598, 6.665], [4.14, 4.305, 9.845], [8.722, 7.001, 5.262], [9.829, 7.574, 11.132], [6.251, 1.048, 8.238], [8.091, 9.01, 7.545], [5.723, 4.637, 12.01], [3.432, 8.661, 8.117], [1.999, 0.755, 10.403], [1.718, 1.003, 13.091], [0.709, 1.144, 8.112], [6.205, 5.826, 9.739], [4.889, 4.062, 7.244], [9.432, 6.035, 10.988], [2.571, 5.163, 7.945], [4.986, 8.916, 5.716], [1.86, 7.894, 11.42], [1.521, 0.075, 9.022], [0.05, 9.853, 11.984], [0.806, 8.001, 5.224], [0.138, 6.085, 6.889], [6.625, 2.439, 6.093], [9.849, 0.358, 14.349], [7.774, 1.169, 10.613], [8.267, 5.704, 12.072], [9.86, 2.58, 11.343], [7.651, 3.682, 10.273], [3.46, 7.961, 11.149], [2.778, 10.134, 8.109], [0.495, 8.687, 10.994], [1.266, 2.675, 8.0], [3.678, 4.028, 8.311], [6.469, 0.862, 6.614], [4.112, 6.502, 11.433], [4.998, 10.492, 12.056], [7.724, 3.126, 12.716], [7.447, 4.266, 7.874], [7.717, 10.283, 6.558], [4.834, 8.659, 7.323], [3.55, 8.438, 5.03], [6.846, 0.289, 9.586], [1.484, 5.181, 6.719], [7.299, 7.582, 7.308], [1.949, 3.089, 11.556], [7.78, 9.549, 9.052], [1.218, 9.13, 14.257], [5.354, 0.035, 5.689], [4.047, 9.112, 12.103], [2.321, 7.546, 5.652], [2.544, 9.477, 18.373], [5.08, 0.73, 20.238], [3.651, 4.288, 23.919], [6.096, 7.782, 23.967], [7.831, 2.392, 18.301], [6.416, 6.03, 22.155], [7.533, 0.782, 22.435], [10.294, 7.731, 19.973], [3.695, 6.027, 21.959], [0.012, 9.486, 18.159], [5.045, 7.566, 19.548], [8.95, 9.53, 21.958], [7.534, 4.282, 22.441], [8.904, 7.783, 23.916], [3.65, 0.783, 23.91], [2.285, 7.78, 22.437], [6.092, 0.778, 23.96], [1.198, 4.267, 18.792], [7.821, 0.781, 20.354], [2.529, 5.947, 18.349], [9.224, 9.494, 19.797], [4.097, 5.561, 14.987], [8.898, 0.784, 23.911], [7.803, 9.623, 18.331], [1.246, 7.74, 18.463], [10.198, 6.03, 23.544], [9.101, 8.688, 15.852], [2.285, 4.282, 22.441], [4.95, 9.528, 23.538], [6.415, 2.532, 22.153], [1.17, 9.531, 22.157], [6.603, 4.041, 18.491], [2.56, 2.617, 18.292], [6.095, 4.277, 23.97], [7.575, 5.987, 18.361], [8.944, 2.536, 21.959], [4.947, 6.029, 23.546], [2.282, 0.782, 22.439], [3.694, 2.538, 21.96], [9.077, 6.022, 19.818], [7.536, 7.78, 22.44], [3.893, 2.469, 19.795], [1.166, 6.03, 22.15], [10.312, 0.756, 19.953], [5.007, 4.428, 19.654], [7.789, 4.214, 20.261], [9.225, 2.498, 19.834], [8.902, 4.288, 23.916], [3.698, 9.528, 21.954], [1.165, 2.531, 22.149], [2.586, 0.802, 20.217], [5.31, 9.671, 18.211], [0.062, 2.656, 18.256], [10.304, 4.273, 20.233], [1.254, 0.802, 18.382], [7.775, 7.801, 20.232], [10.197, 9.53, 23.546], [3.78, 6.036, 19.887], [0.846, 7.778, 23.966], [0.841, 0.782, 23.968], [4.947, 2.531, 23.545], [2.548, 4.237, 20.352], [0.845, 4.278, 23.967], [5.309, 2.311, 18.281], [3.654, 7.781, 23.909], [3.902, 9.507, 19.791], [10.196, 2.531, 23.543], [6.614, 7.938, 18.319], [6.09, 4.307, 16.599], [6.499, 0.737, 18.825], [6.421, 9.529, 22.147], [8.944, 6.032, 21.958], [1.822, 6.457, 13.951], [7.71, 1.627, 15.178], [7.001, 5.314, 14.214], [1.213, 0.524, 16.472], [10.473, 5.862, 18.27], [5.933, 0.071, 13.304], [2.574, 7.77, 20.312], [5.688, 5.732, 15.555], [0.176, 9.363, 15.982], [5.991, 7.313, 16.506], [9.178, 6.029, 15.932], [1.161, 7.801, 16.492], [3.54, 2.673, 15.628], [7.987, 8.802, 13.333], [3.759, 9.112, 15.694]]}, "structure_after_r2SCAN": {"cell_angstrom": [10.5, 10.5, 29.0], "elements": "Si Si O O Si O O Si O Si Si Si O O O O Si Si O O O O Si O O O O O Si O Si O O O O O Si O Si O Si O O O O O O O O O Si O Si Si Si Si O Si O O O O O Si Si O O O O O O Si O O O O O O Hf O O O O O Hf O O Hf O Hf O O Hf O O O Hf Hf O Hf Hf O O Hf O O O O Hf Hf O Hf Hf Hf O O O O Hf O O O O O O O Hf O Hf Hf O O Hf O O O O Hf Hf Hf O Hf O O Rb Rb O O O O O Ti Ti O Rb O Rb Rb Rb", "tags": "100111101110010111010010101001011010100111000111111010001110000100111010112212212112222221111121121222211212222121211112221111112122212121211122111111111111111", "positions_angstrom": [[7.131, 4.516, 12.82], [10.06, 7.42, 6.128], [2.42, 7.739, 7.267], [3.71, 8.105, 9.569], [0.512, 10.324, 13.495], [0.662, 3.487, 9.278], [8.866, 5.717, 9.577], [6.4, 3.985, 6.675], [5.603, 10.225, 10.49], [2.441, 1.426, 11.792], [8.25, 2.442, 11.254], [7.18, 6.887, 5.822], [9.618, 8.591, 7.18], [4.037, 1.286, 11.892], [2.889, 2.609, 8.191], [0.676, 9.212, 9.488], [0.56, 3.455, 10.888], [7.524, 4.859, 9.341], [6.654, 5.325, 5.732], [0.188, 4.966, 11.4], [2.307, 5.9, 5.471], [6.117, 7.909, 5.091], [5.034, 5.269, 10.767], [0.992, 3.598, 6.665], [4.141, 4.281, 9.843], [8.722, 7.001, 5.262], [9.831, 7.47, 11.168], [6.251, 1.048, 8.238], [8.091, 9.01, 7.545], [5.721, 4.536, 12.02], [3.432, 8.661, 8.117], [1.97, 0.723, 10.41], [1.835, 0.784, 13.139], [0.709, 1.144, 8.112], [6.24, 5.759, 9.779], [4.889, 4.062, 7.244], [9.408, 5.928, 11.084], [2.571, 5.163, 7.945], [4.986, 8.916, 5.716], [1.862, 7.748, 11.388], [1.503, 0.048, 9.03], [0.113, 9.743, 11.98], [0.806, 8.001, 5.224], [0.138, 6.085, 6.889], [6.625, 2.439, 6.093], [9.785, 0.609, 14.043], [7.754, 1.058, 10.624], [8.238, 5.593, 12.181], [9.859, 2.452, 11.278], [7.644, 3.555, 10.261], [3.457, 7.888, 11.13], [2.778, 10.134, 8.109], [0.512, 8.577, 10.989], [1.266, 2.675, 8.0], [3.678, 4.028, 8.311], [6.469, 0.862, 6.614], [4.156, 6.457, 11.44], [4.973, 10.425, 12.018], [7.723, 2.982, 12.708], [7.447, 4.266, 7.874], [7.717, 10.283, 6.558], [4.834, 8.659, 7.323], [3.55, 8.438, 5.03], [6.81, 0.242, 9.578], [1.484, 5.181, 6.719], [7.299, 7.582, 7.308], [1.914, 2.983, 11.645], [7.759, 9.518, 9.042], [1.009, 9.003, 14.326], [5.354, 0.035, 5.689], [3.991, 9.072, 12.065], [2.321, 7.546, 5.652], [2.289, 8.685, 18.493], [4.785, -0.029, 20.364], [3.356, 3.492, 24.062], [5.801, 6.987, 24.109], [7.536, 1.626, 18.426], [6.121, 5.235, 22.297], [7.238, -0.013, 22.577], [10.004, 6.959, 20.074], [3.4, 5.232, 22.101], [-0.232, 8.759, 18.314], [4.732, 6.787, 19.744], [8.655, 8.734, 22.1], [7.238, 3.486, 22.583], [8.609, 6.987, 24.058], [3.355, -0.012, 24.052], [1.99, 6.984, 22.579], [5.796, -0.018, 24.102], [0.89, 3.506, 18.928], [7.521, 0.001, 20.482], [2.237, 5.184, 18.465], [8.945, 8.729, 19.943], [3.923, 5.06, 15.038], [8.603, -0.011, 24.054], [7.53, 8.809, 18.476], [0.965, 6.983, 18.578], [9.903, 5.234, 23.686], [8.994, 8.586, 15.702], [1.99, 3.486, 22.583], [4.654, 8.732, 23.681], [6.12, 1.737, 22.295], [0.875, 8.735, 22.299], [6.307, 3.278, 18.586], [2.274, 1.868, 18.463], [5.8, 3.482, 24.113], [7.29, 5.22, 18.516], [8.648, 1.74, 22.101], [4.652, 5.233, 23.689], [1.986, -0.013, 22.582], [3.399, 1.743, 22.102], [8.79, 5.24, 19.954], [7.241, 6.984, 22.583], [3.619, 1.72, 19.935], [0.87, 5.234, 22.292], [10.014, -0.008, 20.144], [4.709, 3.668, 19.754], [7.481, 3.421, 20.383], [8.907, 1.734, 19.982], [8.607, 3.492, 24.059], [3.402, 8.732, 22.096], [0.869, 1.735, 22.292], [2.292, 0.016, 20.349], [5.026, 8.884, 18.387], [-0.229, 1.869, 18.439], [10.006, 3.518, 20.366], [0.97, 0.063, 18.618], [7.49, 7.014, 20.393], [9.902, 8.734, 23.688], [3.46, 5.252, 20.034], [0.551, 6.982, 24.109], [0.546, -0.013, 24.11], [4.652, 1.735, 23.688], [2.245, 3.475, 20.488], [0.55, 3.483, 24.109], [5.02, 1.548, 18.404], [3.359, 6.986, 24.051], [3.61, 8.728, 19.942], [9.9, 1.735, 23.686], [6.313, 7.158, 18.559], [5.809, 3.627, 16.684], [6.208, -0.034, 18.955], [6.126, 8.733, 22.289], [8.649, 5.237, 22.1], [1.735, 6.101, 13.869], [7.622, 1.278, 15.254], [6.894, 4.944, 14.331], [1.02, -0.077, 16.664], [10.175, 5.106, 18.369], [5.926, -0.026, 13.25], [2.249, 6.987, 20.433], [5.504, 5.112, 15.663], [0.143, 8.832, 16.089], [5.793, 6.627, 16.687], [8.868, 5.852, 16.064], [0.895, 7.149, 16.545], [3.21, 2.101, 15.783], [8.04, 8.838, 13.164], [3.61, 8.468, 15.925]]}, "run_times": ["melt and quench of 2 cells with the learned potential PET-MAD, 64 runs (159 atoms): 2,963 to 5,869 s each on 4 vCPUs (AMD EPYC, Intel Xeon).", "r²SCAN relaxation, 126 runs (159 atoms): 98 to 1,283 s each on 16 vCPUs (AMD EPYC, Intel Xeon).", "HSE06 single point, 4 runs (159 atoms): 597 to 708 s each on 16 vCPUs (AMD EPYC)."]}